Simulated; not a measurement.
{"formula": "RuSi2", "space_group": "Cmce", "property": "dielectric response", "method": {"name": "r²SCAN perturbation theory, at 0 K", "program": "dft", "known_error": "In our tests against measurements, in r²SCAN, electronic permittivities over 5, in transition metals' compounds, were typically 16% too high (12 crystals), and static ones from 20 to 40 were 16% off (20, mostly measured at room temperature)."}, "notes": ["In our tests on crystals that have gaps under 1.5 eV and no Pb or Bi, the electronic permittivity was up to 40% off.", "The indices and the reflectance, at normal incidence, hold well below the gap and above the vibrations, and the polarisability is by Clausius and Mossotti's relation. A single permittivity is a mean over directions, and the single index and the reflectance follow from the mean electronic permittivity. The principal indices are listed lowest first, and the birefringence is their spread.", "Tensors have x along a and y in the plane of a and b, and a Born tensor is that of the atom at its site's listed position, with a row for each direction of the field. An element's sites are numbered in the structure's order.", "The listed frequencies are harmonic, at Γ and transverse, with each degenerate set given once. Stability away from Γ wasn't calculated.", "The remaining notes are on the crystal's structure and ground state.", "In an intermetallic compound, boride, carbide or silicide of a transition metal, the gap in r²SCAN can be too wide as well as too narrow."], "caution": "Some of these results are doubtful; see the notes after them.", "structure": {"cell": {"a": 10.136, "b": 8.071, "c": 8.172}, "sites": [["Ru", "8d", 0.2148, 0, 0], ["Ru", "8f", 0, 0.1887, 0.1829], ["Si", "16g", 0.1269, 0.0508, 0.7248], ["Si", "16g", 0.1277, 0.2227, 0.4441]], "relaxed_in": "r²SCAN", "starting_structure": "a calculated one from the Materials Project"}, "values": {"static_permittivity": 34.4, "electronic_permittivity": 17.9, "ionic_permittivity": 16.5, "refractive_index": 4.23, "principal_refractive_indices": [4.144, 4.264, 4.277], "birefringence": 0.132, "reflectance_below_the_gap": 0.381, "electronic_polarisability_Å3_per_formula_unit": 8.47, "static_permittivity_tensor": [[34.0, 0, 0], [0, 34.1, 0], [0, 0, 35.2]], "electronic_permittivity_tensor": [[17.2, 0, 0], [0, 18.2, 0], [0, 0, 18.3]], "born_charges_e": [{"site": "Ru1", "mean": -6.8, "tensor": [[-6.9, 0, 0], [0, -6.6, 0.25], [0, 0.61, -6.9]]}, {"site": "Ru2", "mean": -6.81, "tensor": [[-5.94, 0, 0], [0, -7.36, -0.4], [0, -0.39, -7.14]]}, {"site": "Si1", "mean": 3.37, "tensor": [[3.25, -0.08, 0.17], [0.03, 3.34, -0.27], [-0.31, 0.11, 3.51]]}, {"site": "Si2", "mean": 3.44, "tensor": [[3.17, 0.35, 0.15], [-0.11, 3.64, 0.19], [-0.23, 0.24, 3.51]]}], "infrared_active_frequencies_cm-1": [152, 206, 223, 236, 242, 244, 245, 253, 261, 283, 289, 297, 327, 336, 348, 351, 358, 361, 391, 403, 415, 420, 431, 460, 463], "permittivity_that_each_adds": [0.01, 0.0, 0.07, 0.01, 0.04, 0.17, 0.0, 0.38, 0.02, 4.97, 4.12, 4.33, 0.21, 0.58, 0.11, 0.18, 0.0, 0.0, 0.31, 0.11, 0.03, 0.56, 0.27, 0.04, 0.02], "other_optical_frequencies_cm-1": [145, 155, 160, 163, 169, 170, 175, 201, 207, 223, 232, 233, 245, 251, 252, 257, 260, 266, 271, 277, 286, 308, 315, 336, 337, 338, 344, 355, 360, 365, 366, 370, 381, 384, 384, 393, 395, 399, 402, 428, 433, 447, 461, 476], "highest_polar_longitudinal_frequency_cm-1": 474}, "ground_state": {"method": "r²SCAN", "program": "dft", "energy_above_hull_meV_per_atom": 0, "magnetic_order": "none"}, "notes_on_the_results": {"notes": ["The k-mesh may be coarse for the vibrations. It wasn't refined further, since a small error in their forces would change the static permittivity by under 4%.", "The least direct gap is only 0.78 eV in r²SCAN, whose gaps are usually too narrow, so the electronic permittivity and the figures that grow with it may be too large. In our tests r²SCAN's ε∞ was 7% above measurement in GaAs, but 29% in Cu₂O, whose band edge has d states.", "Of the 16.5 that the ions add to the mean permittivity, 4.97 comes from the vibration at 283 cm⁻¹ (kinetic energy 59% Si and 41% Ru), 4.33 from that at 297 cm⁻¹ (70% Si and 30% Ru) and 4.12 from that at 289 cm⁻¹ (74% Si and 26% Ru). The lowest vibration that adds 0.1 or more is at 244 cm⁻¹ (95% Ru), and adds 0.17. The polar vibrations' mean frequency, weighted by what each adds and taken over inverse squares, is 296 cm⁻¹.", "The lowest optical vibration's kinetic energy is 76% Ru and 24% Si, and the highest one's 99% Si.", "The structure's symmetry forbids piezoelectricity."]}, "run_times": {"this_property": ["r²SCAN DFPT Γ-point phonons, permittivity and Born charges with their ground state (24 atoms, 128 k-points, further k-points of its own for the field's response): 9 s on one H100 GPU."]}}